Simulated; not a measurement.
{"formula": "Ba2MgC6O6N6", "space_group": "R-3", "property": "Bader charges", "method": {"name": "r²SCAN, with Bader's analysis of the density", "program": "our DFT code", "known_error": "In our tests on over 100 crystals, our DFT code's and VASP's mean charges of an element differed by 0.01 e in the median, and by about 0.3 e at most, in perchlorates, where our DFT code's match a calculation with all the electrons."}, "notes": ["A Bader charge is not an oxidation state: in a salt it's usually smaller, and in an alloy it also counts how the atoms share the space.", "Our own script averages the atoms' charges, and gives any maximum of the density on a bond between two like atoms of a non-metal or metalloid to those atoms.", "The remaining notes are on the crystal's structure and ground state.", "The gap in r²SCAN is typically 20 to 30% too narrow, by our tests."], "values": {"mean_charges_e": {"Ba": 1.66, "Mg": 1.79, "C": 1.85, "O": -1.36, "N": -1.34}, "mean_basin_volumes_Å3": {"Ba": 23.9, "Mg": 4.9, "C": 4.0, "O": 14.1, "N": 13.0}}, "structure": {"cell": {"a": 6.986, "c": 16.979}, "sites": [["Ba", "6c", 0, 0, 0.2159], ["Mg", "3a", 0, 0, 0], ["C", "18f", 0.0583, 0.2121, 0.5897], ["O", "18f", 0.0265, 0.7771, 0.0778], ["N", "18f", 0.0595, 0.219, 0.4101]], "relaxed_in": "r²SCAN", "starting_structure": "a measured one from the Crystallography Open Database"}, "ground_state": {"method": "r²SCAN", "program": "our DFT code", "energy_above_hull_meV_per_atom": 2, "magnetic_order": "none"}, "run_times": {"this_property": ["Our DFT code, r²SCAN single point with Bader charges (21 atoms, 162 k-points): 16 s on 16 vCPUs (Intel Xeon)."]}}